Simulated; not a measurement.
{"material": "amorphous SiO₂/largely crystalline HfO₂ with an oxide layer of 50% Ca and 50% Y", "family": "dipole layers between amorphous silica and largely crystalline hafnia", "design": {"dopant": "Ca", "codopant": "Y", "share": 50}, "added_cations_1e14_per_cm2": {"Ca": 3.63, "Y": 3.63}, "method": "Learned potentials made this structure. NEP89 quenched the two films, and PET-MAD relaxed them, and then, with every mass set to 25 u, melted the middle of the stack at 5000 K, held it at 3200 K for 4.5 ps, cooled it to 1400 K in 9 ps and then to 100 K, and relaxed it. r²SCAN at 500 eV (PAW, Γ point, dipole correction) then relaxed it for up to 12 steps, towards 0.12 eV/Å. Atoms tagged 0 stayed where the potentials put them, and those tagged 2 moved as one body. The undoped stacks' and crystalline oxides' values were calculated beforehand in the DFT code, with the same PAW files. A threshold shift is the vacuum step of a blank, which is the same stack with a layer of HfO₂, less this stack's.", "check_against_measurements": "This method missed its check: for six elements, differences between mean shifts were 0.32 V off, where 0.25 was allowed and predicting no change gives 0.44. That supports a large change's direction, and not its size. The other quantities are unchecked. No measured shift was compared for Ca. Measured with Y alone, in other stacks: −0.14 V for 0.1 nm of its oxide, and −0.22 V for 0.7 nm (Zheng et al., IEEE Transactions on Electron Devices, 2022).", "limits": "There is no silicon channel, gate metal or fixed charge, and the layer was put at the interface by hand. The potentials have no explicit long-range electrostatics. PET-MAD's energies favour large dipoles more than r²SCAN's do, so it probably exaggerates differences between layers. The slab's free faces can set its gap. The melt's height is fixed by an assumed volume for each oxide, which the added thickness mostly repeats.", "note": "This is one small glass. Its step scatters from glass to glass by 0.6 to 1.2 V, depending on the layer, so only the mean of many is a prediction. A state's shares are as the DFT code divides it among the atoms, and another division would give other shares.", "zero_of_the_shifts": "The blank only adds HfO₂ to HfO₂, which should shift nothing, yet its vacuum step lies 0.26 ± 0.05 V from that of the stack with no layer, for an unknown cause. So the zero of these shifts is unsure by about that much, and those from the blank were mostly more negative than the measured ones.", "threshold_shift_of_all_cells_V": {"mean": -0.735, "standard_error": 0.08, "cells": 128, "mean_from_the_stack_with_no_layer": -0.47}, "r2SCAN": {"vacuum_step_hafnia_less_silica_eV": 0.099, "slab_gap_eV": 3.993, "highest_filled_state_shares": {"Si": 0.0, "O": 0.95, "Hf": 0.04, "Ca": 0.0, "Y": 0.0}, "lowest_empty_state_shares": {"Si": 0.28, "O": 0.66, "Hf": 0.01, "Ca": 0.03, "Y": 0.02}, "threshold_shift_V": -1.726, "largest_force_left_eV_per_angstrom": 0.933, "dopants": {"Ca": {"effective_coordination_number": 4.8, "oxygen_bond_angstrom": 2.336, "share_of_its_oxygens_on_Si": 0.55, "share_of_its_oxygens_on_Hf": 0.55}, "Y": {"effective_coordination_number": 4.98, "oxygen_bond_angstrom": 2.239, "share_of_its_oxygens_on_Si": 0.56, "share_of_its_oxygens_on_Hf": 0.44}}, "Si_O_Si_bridges": 40, "oxygens_on_one_Si": 15, "O_O_bonds": 0}, "structure_from_the_learned_potentials": {"cell_angstrom": [10.5, 10.5, 29.0], "elements": "Si Si O O Si O O Si O Si Si Si O O O O Si Si O O O O Si O O O O O Si O Si O O O O O Si O Si O Si O O O O O O O O O Si O Si Si Si Si O Si O O O O O Si Si O O O O O O Si O O O O O O Hf O O O O O Hf O O Hf O Hf O O Hf O O O Hf Hf O Hf Hf O O Hf O O O O Hf Hf O Hf Hf Hf O O O O Hf O O O O O O O Hf O Hf Hf O O Hf O O O O Hf Hf Hf O Hf O O O O O O Ca Y Y Y O Y O O Ca O Ca O O Ca", "tags": "100111101110010111010010101001011010100111000111111010001110000100111010112212212112222221111121121222211212222121211112221111112122212121211122111111111111111111", "positions_angstrom": [[2.439, 6.051, 16.382], [10.06, 7.42, 6.361], [2.42, 7.739, 7.499], [3.111, 8.034, 9.803], [2.325, 0.862, 14.29], [0.702, 3.378, 9.598], [6.539, 5.744, 10.087], [6.4, 3.985, 6.907], [7.142, 0.783, 10.961], [3.402, 1.932, 11.624], [1.766, 8.27, 10.706], [7.18, 6.887, 6.055], [9.618, 8.591, 7.413], [4.989, 2.148, 11.356], [2.889, 2.609, 8.423], [0.959, 9.601, 10.185], [0.877, 3.335, 11.212], [7.636, 4.643, 9.681], [6.654, 5.325, 5.965], [9.129, 5.309, 9.901], [2.307, 5.9, 5.704], [6.117, 7.909, 5.324], [5.218, 5.454, 11.014], [0.992, 3.598, 6.897], [4.245, 4.545, 9.991], [8.722, 7.001, 5.495], [2.652, 8.559, 12.09], [6.251, 1.048, 8.471], [8.091, 9.01, 7.778], [5.524, 4.789, 12.419], [3.432, 8.661, 8.35], [2.595, 1.051, 10.501], [3.298, 1.112, 13.008], [0.709, 1.144, 8.345], [7.647, 9.436, 9.276], [4.889, 4.062, 7.477], [10.02, 5.975, 11.08], [2.571, 5.163, 8.178], [4.986, 8.916, 5.949], [5.126, 8.946, 13.054], [1.734, 0.29, 9.356], [2.26, 2.249, 15.15], [0.806, 8.001, 5.457], [0.138, 6.085, 7.122], [6.625, 2.439, 6.326], [0.682, 7.085, 10.698], [7.378, 3.335, 10.632], [4.703, 6.976, 11.36], [0.042, 2.277, 12.045], [8.988, 6.658, 12.101], [4.49, 8.542, 11.648], [2.778, 10.134, 8.342], [9.13, 7.291, 13.601], [1.266, 2.675, 8.232], [3.678, 4.028, 8.543], [6.469, 0.862, 6.846], [1.837, 7.516, 16.119], [6.626, 2.245, 11.6], [10.314, 9.408, 17.861], [7.447, 4.266, 8.106], [7.717, 10.283, 6.79], [4.834, 8.659, 7.555], [3.55, 8.438, 5.262], [6.448, 10.44, 9.76], [1.484, 5.181, 6.952], [7.299, 7.582, 7.54], [2.456, 3.269, 11.712], [9.562, 8.862, 13.473], [10.108, 0.86, 19.728], [5.354, 0.035, 5.922], [5.165, 9.562, 10.423], [2.321, 7.546, 5.884], [2.436, 7.833, 20.052], [4.877, 0.771, 19.155], [3.554, 4.416, 23.687], [5.999, 7.91, 23.734], [7.71, 2.656, 17.998], [6.319, 6.158, 21.922], [7.436, 0.91, 22.202], [5.29, 6.088, 18.145], [3.598, 6.155, 21.726], [2.485, 9.515, 18.068], [7.702, 7.853, 20.056], [8.853, 9.658, 21.725], [7.436, 4.409, 22.208], [8.807, 7.911, 23.683], [3.553, 0.911, 23.677], [2.187, 7.907, 22.204], [5.994, 0.906, 23.727], [1.083, 4.358, 18.434], [4.944, 8.129, 19.514], [10.216, 4.439, 19.943], [9.06, 9.64, 19.556], [5.701, 8.269, 16.421], [8.8, 0.912, 23.678], [5.084, 2.946, 17.681], [3.682, 3.415, 16.124], [10.101, 6.158, 23.311], [10.399, 2.846, 17.991], [2.188, 4.41, 22.208], [4.852, 9.656, 23.306], [6.318, 2.66, 21.92], [1.073, 9.659, 21.924], [6.474, 4.45, 18.281], [2.576, 2.869, 17.961], [5.998, 4.405, 23.738], [2.601, 6.102, 18.04], [8.846, 2.664, 21.726], [4.85, 6.157, 23.314], [2.184, 0.91, 22.206], [3.597, 2.666, 21.727], [9.115, 6.199, 19.657], [7.439, 7.908, 22.208], [3.81, 2.655, 19.541], [1.068, 6.158, 21.917], [2.524, 0.974, 20.088], [7.689, 4.449, 19.982], [10.256, 7.908, 19.879], [9.108, 2.625, 19.587], [8.805, 4.416, 23.684], [3.6, 9.656, 21.721], [1.067, 2.659, 21.917], [3.78, 5.487, 15.669], [7.612, 0.984, 20.028], [2.451, 4.421, 20.04], [5.032, 3.129, 14.85], [1.123, 7.988, 18.331], [6.411, 0.793, 16.117], [10.1, 9.658, 23.313], [3.921, 6.139, 19.643], [0.749, 7.906, 23.734], [0.743, 0.91, 23.735], [4.849, 2.659, 23.313], [4.975, 4.322, 19.842], [0.748, 4.406, 23.734], [10.443, 6.635, 14.362], [3.556, 7.909, 23.676], [3.62, 9.693, 19.641], [10.098, 2.659, 23.311], [6.455, 7.812, 18.183], [1.492, 4.718, 16.216], [6.586, 0.982, 18.136], [6.323, 9.657, 21.914], [8.846, 6.16, 21.725], [0.395, 4.799, 11.813], [10.474, 6.131, 17.963], [0.834, 0.311, 13.954], [7.873, 6.852, 14.512], [5.762, 5.763, 14.431], [8.963, 5.591, 16.055], [7.152, 2.73, 15.211], [5.192, 9.759, 15.065], [7.865, 6.255, 18.01], [1.217, 8.632, 14.274], [2.994, 10.086, 15.061], [9.161, 3.71, 15.07], [0.576, 3.767, 14.147], [6.886, 4.681, 16.233], [1.114, 0.897, 18.065], [7.283, 2.096, 13.067], [7.484, 9.664, 18.173], [9.316, 0.573, 12.615]]}, "structure_after_r2SCAN": {"cell_angstrom": [10.5, 10.5, 29.0], "elements": "Si Si O O Si O O Si O Si Si Si O O O O Si Si O O O O Si O O O O O Si O Si O O O O O Si O Si O Si O O O O O O O O O Si O Si Si Si Si O Si O O O O O Si Si O O O O O O Si O O O O O O Hf O O O O O Hf O O Hf O Hf O O Hf O O O Hf Hf O Hf Hf O O Hf O O O O Hf Hf O Hf Hf Hf O O O O Hf O O O O O O O Hf O Hf Hf O O Hf O O O O Hf Hf Hf O Hf O O O O O O Ca Y Y Y O Y O O Ca O Ca O O Ca", "tags": "100111101110010111010010101001011010100111000111111010001110000100111010112212212112222221111121121222211212222121211112221111112122212121211122111111111111111111", "positions_angstrom": [[1.849, 6.345, 16.019], [10.06, 7.42, 6.361], [2.42, 7.739, 7.499], [3.074, 8.26, 9.988], [1.814, 1.092, 14.182], [0.624, 3.422, 9.514], [6.486, 5.71, 10.104], [6.4, 3.985, 6.907], [6.947, 0.744, 10.951], [3.158, 1.943, 11.571], [1.406, 8.209, 10.678], [7.18, 6.887, 6.055], [9.618, 8.591, 7.413], [4.743, 2.074, 11.275], [2.889, 2.609, 8.423], [0.777, 9.54, 9.984], [0.717, 3.461, 11.137], [7.538, 4.586, 9.679], [6.654, 5.325, 5.965], [9.035, 5.156, 9.813], [2.307, 5.9, 5.704], [6.117, 7.909, 5.324], [5.19, 5.375, 11.047], [0.992, 3.598, 6.897], [4.227, 4.519, 9.99], [8.722, 7.001, 5.495], [1.823, 8.194, 12.196], [6.251, 1.048, 8.471], [8.091, 9.01, 7.778], [5.44, 4.733, 12.466], [3.432, 8.661, 8.35], [2.429, 0.972, 10.487], [2.906, 1.179, 12.952], [0.709, 1.144, 8.345], [7.763, 9.488, 9.27], [4.889, 4.062, 7.477], [9.879, 6.038, 10.845], [2.571, 5.163, 8.178], [4.986, 8.916, 5.949], [4.593, 9.218, 12.581], [1.644, 0.225, 9.309], [1.551, 2.537, 14.88], [0.806, 8.001, 5.457], [0.138, 6.085, 7.122], [6.625, 2.439, 6.326], [0.469, 7.034, 10.166], [7.157, 3.251, 10.526], [4.652, 6.913, 11.311], [-0.238, 2.519, 11.981], [8.828, 6.832, 11.743], [4.452, 8.5, 11.167], [2.778, 10.134, 8.342], [8.655, 7.554, 13.222], [1.266, 2.675, 8.232], [3.678, 4.028, 8.543], [6.469, 0.862, 6.846], [1.29, 7.832, 15.812], [6.359, 2.218, 11.496], [9.632, 9.76, 17.394], [7.447, 4.266, 8.106], [7.717, 10.283, 6.79], [4.834, 8.659, 7.555], [3.55, 8.438, 5.262], [6.489, 10.409, 9.664], [1.484, 5.181, 6.952], [7.299, 7.582, 7.54], [2.3, 3.313, 11.553], [9.124, 9.096, 13.073], [9.447, 1.264, 19.238], [5.354, 0.035, 5.922], [5.237, 9.391, 10.016], [2.321, 7.546, 5.884], [1.794, 8.218, 19.609], [4.208, 1.163, 18.696], [2.89, 4.833, 23.242], [5.336, 8.327, 23.29], [7.07, 3.117, 17.609], [5.655, 6.575, 21.477], [6.772, 1.327, 21.757], [4.64, 6.54, 17.709], [2.934, 6.572, 21.281], [1.78, 9.918, 17.679], [7.037, 8.25, 19.598], [8.189, 10.075, 21.28], [6.773, 4.826, 21.763], [8.143, 8.328, 23.238], [2.889, 1.328, 23.232], [1.524, 8.324, 21.759], [5.331, 1.323, 23.282], [0.448, 4.747, 18.045], [4.29, 8.585, 19.012], [9.56, 4.844, 19.527], [8.397, 10.034, 19.112], [5.2, 8.663, 15.812], [8.137, 1.329, 23.234], [4.475, 3.319, 17.296], [3.048, 3.694, 15.782], [9.437, 6.575, 22.866], [9.76, 3.257, 17.556], [1.524, 4.826, 21.764], [4.189, 10.073, 22.861], [5.654, 3.077, 21.475], [0.409, 10.076, 21.479], [5.807, 4.87, 17.882], [1.961, 3.226, 17.546], [5.334, 4.822, 23.293], [1.986, 6.386, 17.66], [8.183, 3.08, 21.281], [4.186, 6.574, 22.869], [1.521, 1.327, 21.762], [2.934, 3.083, 21.283], [8.448, 6.611, 19.227], [6.775, 8.325, 21.763], [3.149, 3.051, 19.134], [0.405, 6.575, 21.472], [1.864, 1.401, 19.646], [7.027, 4.915, 19.556], [9.607, 8.324, 19.456], [8.466, 3.037, 19.15], [8.141, 4.833, 23.239], [2.937, 10.073, 21.277], [0.404, 3.076, 21.472], [3.182, 5.769, 15.279], [6.971, 1.4, 19.584], [1.795, 4.786, 19.632], [4.252, 2.932, 14.592], [0.47, 8.383, 17.907], [5.947, 1.188, 15.758], [9.436, 10.074, 22.868], [3.294, 6.587, 19.219], [0.086, 8.323, 23.289], [0.08, 1.327, 23.291], [4.186, 3.076, 22.868], [4.317, 4.753, 19.402], [0.084, 4.823, 23.289], [9.836, 6.884, 14.15], [2.893, 8.326, 23.231], [2.95, 10.119, 19.213], [9.435, 3.076, 22.866], [5.808, 8.245, 17.715], [0.89, 5.036, 15.846], [5.946, 1.429, 17.732], [5.66, 10.074, 21.469], [8.183, 6.577, 21.281], [0.33, 4.99, 11.668], [9.837, 6.513, 17.552], [0.364, 0.496, 13.782], [7.296, 7.166, 13.967], [5.16, 6.478, 14.259], [8.309, 5.945, 15.657], [6.441, 3.168, 14.783], [4.669, 10.328, 14.57], [7.206, 6.677, 17.548], [0.718, 8.836, 13.992], [2.518, 10.393, 15.004], [8.462, 4.08, 14.706], [-0.038, 4.06, 13.96], [6.143, 5.133, 15.78], [0.44, 1.29, 17.569], [6.929, 2.09, 12.968], [6.823, 10.074, 17.758], [8.925, 0.811, 12.592]]}, "run_times": ["melt and quench of 2 cells with the learned potential PET-MAD, 64 runs (162 atoms): 2,284 to 5,014 s each on 4 vCPUs (AMD EPYC, Intel Xeon).", "r²SCAN relaxation, 128 runs (162 atoms): 101 to 951 s each on 16 vCPUs (AMD EPYC, Intel Xeon).", "HSE06 single point, 4 runs (162 atoms): 421 to 576 s each on 16 vCPUs (AMD EPYC)."]}